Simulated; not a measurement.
{"formula": "MgGeTe2", "space_group": "R-3m", "property": "point defect", "of": {"defect": "Li on Mg's site"}, "method": {"name": "DD-RSH-CAM supercell at one k-point, with the atoms held where r²SCAN+rVV10 left them after a search in PBEsol, and corrected for its size", "program": "VASP 6.6.1, with our DFT code for the band gap and the permittivities, and pydefect 0.10.1 for the correction", "known_error": "Four deep acceptors' levels were 0.4 to 1.2 eV deeper than measured."}, "notes": ["Only the nearest neighbours are listed, so longer bonds may be left out.", "A shallow level's depth isn't the hybrid's own, since the model takes its mass and permittivity from the study in r²SCAN."], "caution": "Some of these results are doubtful; see the notes after them.", "structure": {"cell": {"a": 4.226, "c": 20.531}, "sites": [["Mg", "3a", 0, 0, 0], ["Ge", "3b", 0, 0, 0.5], ["Te", "6c", 0, 0, 0.2508]], "relaxed_in": "r²SCAN+rVV10", "starting_structure": "a calculated one from the Alexandria database"}, "values": {"host_band_gap_eV": 0.51, "stable_charges": [0, -1], "transition_levels": [{"charges": "0/-1", "above_valence_band_eV": 0.0, "below_conduction_band_eV": 0.51, "kind": "shallow acceptor"}]}, "ground_state": {"method": "r²SCAN+rVV10", "program": "our DFT code", "energy_above_hull_meV_per_atom": 80, "magnetic_order": "none"}, "notes_on_the_results": {"notes": ["Charges from +1 to −1 were calculated, in a supercell of 48 atoms whose images lie 11.1 Å apart. There, at one mean-value k-point, away from Γ, VASP relaxed eight defect structures with PBEsol, and then, with r²SCAN+rVV10, the best at each charge that the defect held. A relaxation stops, often at its first step in the second functional, once it is predicted to gain under 4 meV more in the first or 8 meV in the second, and that gain is counted. One that runs out of steps may have up to 50 meV left. The size correction (after Kumagai and Oba) uses a static permittivity of 61 to over 200 by axis.", "VASP then ran DD-RSH-CAM on two of the defect's structures and on the perfect cell, with the atoms held. Those are the states that were stable in r²SCAN or might become so, and the hybrid hasn't tested any other charge. The valence-band top is the perfect cell's highest level, moved by r²SCAN's step from its k-point to the true top, and the gap of 0.5 eV is DD-RSH-CAM's by our DFT code. These values leave out spin–orbit coupling, which narrows the ground state's gap by 0.07 eV. DD-RSH-CAM's share of exact exchange falls from 100% at short range to 6% at long range, which is the inverse of the crystal's electronic permittivity, and is half way between at 0.4 Å.", "As the Fermi level rises through the gap, the defect's charge goes from 0 to −1. (0/−1) is shallow: no deeper state of its hole was found, and a hydrogen-like model with a calculated band mass of 0.87 free-electron masses binds it by under 0.01 eV. No positive state was found to be stable in the gap.", "Counting from the valence-band top, the study from r²SCAN+rVV10's energies, in HSE06's gap of 0.6 eV, has (0/−1) shallow, under 0.01 eV from the valence-band top by a hydrogen-like model.", "At a charge of −1, it has 6 Te at 2.96 to 3.01 Å, where Mg had 6 Te at 2.97 Å.", "In DD-RSH-CAM some of the charge is in a band at a charge of 0, so that state is left out.", "These further numbers aren't settled. A state at a charge of 0 isn't counted, since some of the charge is in a band. If it is counted, then by DD-RSH-CAM's own states, at 0 and −1, (0/−1) lies 0.18 eV inside the valence band. The energy of so spread a hole depends on the cell. At its one k-point, the perfect crystal's highest filled level lies 0.33 eV below the valence-band top, and the hole gains up to 0.11 eV by exchange with itself.", "The remaining notes are on the crystal's structure and ground state.", "In r²SCAN+rVV10, a gap as narrow as this crystal's is often half the real one, or less."]}, "run_times": {"this_property": ["Our DFT code, r²SCAN DFPT permittivity and Born charges with their ground state (4 atoms, 196 k-points, 784-point k-mesh for the density and further k-points of its own for the field's response): 62 s on 4 vCPUs (Intel Xeon).", "Our DFT code, RPA@r²SCAN dielectric matrix at one q-point with its ground state (4 atoms, 4 k-points, 950 empty bands, 150 eV screening cutoff): 7 s on 16 vCPUs (Intel Xeon).", "Our DFT code, DD-RSH-CAM single point (4 atoms, 196 k-points): 55 s on 16 vCPUs (Intel Xeon).", "Our DFT code, DD-RSH-CAM's screened stand-in single point with band energies (4 atoms, 196 k-points, bands at 7 k-points): 2.4 min on 16 vCPUs (Intel Xeon).", "Our DFT code, r²SCAN single point, 2 runs (4 atoms): 5 s (108 k-points) and 5 s (392 k-points) on 4 vCPUs (AMD EPYC).", "Our DFT code, r²SCAN single point with band energies, 5 runs (4 atoms): from 5 s (242 k-points, bands at 19 k-points) to 9 s (242 k-points, bands at 150 k-points) on 4 vCPUs, summing to 33 s.", "Our DFT code, HSE06 single point with band energies (4 atoms, 196 k-points, bands at 7 k-points): 70 s on 16 vCPUs (Intel Xeon).", "Our DFT code, r²SCAN DFPT Γ-point phonons, permittivity and Born charges with their ground state (4 atoms, 196 k-points, 784-point k-mesh for the density and further k-points of its own for the field's response): 92 s on 4 vCPUs (Intel Xeon).", "Our DFT code, r²SCAN DFPT Γ-point phonons with their ground state (4 atoms, 500 k-points): 17 s on 16 vCPUs (Intel Xeon).", "pydefect, finite-size charge corrections, 8 runs: 2 to 3 s each on 4 vCPUs (AMD EPYC), summing to 20 s.", "Its runs, timed or not, include those on the perfect crystal, and the semilocal search for the defect's structures."]}}